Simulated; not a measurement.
{"material": "TaN on ZnTe(110)", "family": "semiconductors under one contact", "design": {"semiconductor": "ZnTe", "face": "(110)", "contact": "TaN"}, "name": "TaN on ZnTe(110)", "semiconductor": "ZnTe", "semiconductor_face": "(110)", "contact": "TaN", "contact_structure": "rock salt", "contact_space_group": "Fm-3m", "spin": "none, so any magnetic order is left out", "terminating_element": null, "segregated_element": null, "method": "Periodic cells of alternating semiconductor and contact, each with two interfaces and its own orientation of the contact, which takes the strain. The learned potential PET-MAD chose each cell's endings and arrangement. Our DFT code then relaxed all but the semiconductor's middle in r²SCAN (PAW, 480 eV). A barrier joins r²SCAN's Fermi level to the bulk's HSE06 band edges through the electrostatic potential in that middle, with spin–orbit coupling in the valence edge. It and the interface energy are means of the cell's two interfaces. The interface energy is against the bulk semiconductor and a bulk supercell of the strained contact that is free to distort, at the chemical potentials given, which are in the middle of any range that is left free, and against the pure element for any added atoms. That supercell has the area in which the cell was searched, and is at least 8 Å thick. The interface energy with no reservoir has each cell at the potentials that favour it least, of those that the two crystals allow. A relaxation has settled once its forces are under 0.12 eV/Å and the next step promises under 0.03 eV, or once they are under 0.35 eV/Å and two steps have gained under 0.03 eV.", "check_against_measurements": {"summary": "The calculated electron barriers were compared with 84 published values, for cleanly laid metals and a few silicides on 16 semiconductors, and their difference between two semiconductors under one contact was 0.42 eV off (root mean square), or 0.38 eV without two partly finished cases. Diamond, SiC, GaN and ZnO were then set aside, as their barriers had been 0.6 to 1.2 eV off in separate checks of changing the contact, and on the other eleven it was 0.30 eV off, against 0.58 eV for predicting none, with barriers that were 0.16 eV too low on average, and nearly 0.4 eV on ZnS, ZnTe and CdTe. The difference between two contacts on one III–V crystal was worse than predicting none, and so was that between two nitrides or other such compounds on Si or Ge. On Ge, counting a later comparison, six of the seven contacts that were calculated under 0.35 eV measure 0.49 to 0.60. The ordered alloys, InAs, GaSb, AlSb, AlP, BP, BAs, BeTe, CdSe, the polar faces of CdS, compound contacts on any of these but Si and Ge, hole barriers, interface energies and the effect of changing the face are unchecked.", "properties": {"electron barrier": {"bar": "missed, with an error in a change of 0.42 eV, against a bar of 0.40 and 1.50 for predicting no change, once two partly finished cases are counted", "least_change_taken_as_resolved": "0.45 eV"}}, "failed": {"a barrier's change between two contacts on one III–V crystal": "an error in a change of 0.22 eV, against a bar of 0.40 and 0.17 for predicting no change", "a barrier's change between two nitrides or other such compounds on Si or Ge": "an error in a change of 0.36 eV, against a bar of 0.40 and 0.26 for predicting no change"}}, "notes": ["every interface is clean and at 0 K; the search lets the outer 3 to 4 Å of each crystal mix, which for a reactive metal can take up most or all of the contact, as that may be only 11 Å thick", "the search is short and can miss the lowest arrangement, and the barriers have no image lowering or band bending", "the k-mesh is shifted to leave out the zone's centre, so states at a band's very edge aren't sampled; a negative barrier means that the Fermi level lies in the band, and its size is rough", "VASP supplied the band edges' small steps from the k-mesh to the true extrema, and the spin–orbit shift"], "electron_barrier_eV": 0.92, "hole_barrier_eV": 1.04, "hse06_band_gap_eV": 1.96, "interface_energy_J_per_m2": 0.82, "interface_energy_with_no_reservoir_J_per_m2": 1.42, "values_are": "means over the cells", "cells_without_a_result": 0, "barrier_standard_error_eV": 0.26, "barrier_standard_error_is": "from the difference between a cell's two interfaces", "chemical_potentials_against_the_elements_eV": {"Zn": -0.57, "Te": -0.57, "Ta": -0.96, "N": -0.96}, "cells": [{"contact_face": "(110)", "contact_strains_percent": [-1.7, -1.7], "area_angstrom2": 52.9, "formula": "N30Ta27Te24Zn22", "electron_barrier_eV": 1.15, "hole_barrier_eV": 0.81, "interface_energy_J_per_m2": 0.67, "rough_electron_barriers_at_the_semiconductors_upper_and_lower_faces_from_the_field_in_its_middle_eV": [0.63, 1.67], "k_mesh": [4, 4, 1], "largest_force_eV_per_angstrom": 0.078, "relaxation_settled": true, "thickest_mixed_layer_angstrom": 0.0, "contact_atoms": 57, "contact_atoms_over_3.6_angstrom_from_the_semiconductors": 40, "structure_from_the_learned_potential": {"lattice_angstrom": [[4.324, 6.115, 0.0], [-4.324, 6.115, 0.0], [2.168, -2.681, 37.441]], "species": ["Ta", "Ta", "Ta", "Ta", "N", "N", "N", "N", "N", "N", "N", "N", "Ta", "Ta", "Ta", "Ta", "Ta", "N", "N", "N", "N", "Zn", "Zn", "Te", "Te", "Te", "Te", "Zn", "Zn", "Zn", "Zn", "Te", "Te", "Te", "Te", "Zn", "Zn", "Te", "Te", "Zn", "Zn", "Te", "Te", "Zn", "Zn", "Te", "Te", "Zn", "Zn", "Te", "Te", "Zn", "Zn", "Te", "Te", "Zn", "Zn", "Te", "Te", "Zn", "Zn", "Zn", "Zn", "Te", "Te", "Te", "Te", "N", "N", "Ta", "Ta", "N", "N", "Ta", "Ta", "N", "N", "Ta", "Ta", "Ta", "Ta", "N", "N", "N", "N", "Ta", "Ta", "Ta", "Ta", "Ta", "Ta", "N", "N", "N", "N", "Ta", "Ta", "Ta", "Ta", "N", "N", "N", "N"], "cartesian_positions_angstrom": [[-2.16, 8.659, -17.06], [2.165, 8.662, -17.042], [-2.16, 5.84, -17.022], [2.165, 5.733, -17.055], [-0.006, 2.739, -17.035], [0.006, 8.864, -17.026], [0.01, 5.632, -16.817], [-0.008, 11.752, -16.807], [-2.158, 4.173, -15.57], [2.162, 7.229, -15.429], [2.157, 4.117, -15.526], [-2.169, 7.219, -15.374], [0.144, 7.214, -15.294], [-0.15, 1.092, -15.272], [0.173, 10.394, -15.113], [-0.154, 4.287, -15.114], [-2.161, 8.702, -14.142], [0.127, 2.676, -14.055], [-0.126, 8.789, -14.055], [0.004, 5.75, -13.929], [-0.008, 11.858, -13.923], [0.134, 6.161, -11.94], [4.182, 6.154, -11.93], [2.16, 7.754, -11.865], [-2.164, 7.51, -11.609], [-0.005, 4.577, -9.792], [-0.001, 10.688, -9.789], [2.16, 9.133, -9.702], [2.158, 3.119, -9.578], [0.013, 6.09, -7.611], [-0.015, 12.205, -7.61], [2.161, 7.631, -7.532], [-2.163, 7.61, -7.519], [0.0, 10.701, -5.405], [0.0, 4.586, -5.405], [2.162, 3.057, -5.405], [-2.162, 3.057, -5.405], [-2.162, 7.643, -3.243], [2.162, 7.643, -3.243], [-4.324, 6.115, -3.243], [0.0, 6.115, -3.243], [0.0, 10.701, -1.081], [0.0, 4.586, -1.081], [-2.162, 9.172, -1.081], [-2.162, 3.057, -1.081], [-2.162, 7.643, 1.081], [2.162, 7.643, 1.081], [-4.324, 6.115, 1.081], [0.0, 6.115, 1.081], [0.0, 10.701, 3.243], [0.0, 4.586, 3.243], [-2.162, 9.172, 3.243], [-2.162, 3.057, 3.243], [-2.162, 7.643, 5.405], [2.162, 7.643, 5.405], [-4.324, 6.115, 5.405], [0.0, 6.115, 5.405], [0.002, 10.659, 7.518], [0.003, 4.544, 7.52], [-2.158, 9.161, 7.568], [2.164, 9.161, 7.568], [0.008, 0.057, 9.531], [0.007, 6.173, 9.53], [2.17, 7.651, 9.812], [-2.154, 7.654, 9.812], [0.018, 10.759, 11.695], [0.012, 4.656, 11.705], [0.009, 7.764, 12.671], [0.01, 1.643, 12.664], [2.168, 7.831, 12.73], [-2.15, 7.831, 12.731], [-2.148, 6.281, 13.971], [2.176, 6.278, 13.968], [0.014, 6.197, 14.08], [0.012, 0.073, 14.064], [-2.155, 3.149, 14.204], [2.167, 3.15, 14.204], [0.005, 3.242, 14.032], [0.006, 9.36, 14.042], [-2.147, 4.831, 15.536], [2.18, 4.83, 15.537], [0.003, 1.696, 15.55], [0.003, 7.841, 15.582], [0.017, 4.586, 15.772], [0.017, 10.72, 15.8], [2.169, 7.648, 15.772], [-2.161, 7.65, 15.774], [0.021, 9.098, 17.349], [0.009, 0.142, 17.162], [0.021, 2.96, 17.303], [0.009, 6.233, 17.126], [-2.154, 6.08, 17.432], [2.185, 3.235, 17.154], [2.171, 6.083, 17.435], [-2.144, 3.231, 17.149], [2.171, 4.501, 18.991], [2.172, 7.798, 18.854], [-2.153, 4.495, 18.986], [-2.161, 7.797, 18.85], [0.005, 1.469, 18.933], [0.01, 4.623, 18.624], [0.004, 7.512, 18.884], [0.008, 10.753, 18.684]]}, "structure_relaxed_in_r2scan": {"lattice_angstrom": [[4.324, 6.115, 0.0], [-4.324, 6.115, 0.0], [2.165, -2.553, 37.543]], "species": ["Ta", "Ta", "Ta", "Ta", "N", "N", "N", "N", "N", "N", "N", "N", "Ta", "Ta", "Ta", "Ta", "Ta", "N", "N", "N", "N", "Zn", "Zn", "Te", "Te", "Te", "Te", "Zn", "Zn", "Zn", "Zn", "Te", "Te", "Te", "Te", "Zn", "Zn", "Te", "Te", "Zn", "Zn", "Te", "Te", "Zn", "Zn", "Te", "Te", "Zn", "Zn", "Te", "Te", "Zn", "Zn", "Te", "Te", "Zn", "Zn", "Te", "Te", "Zn", "Zn", "Zn", "Zn", "Te", "Te", "Te", "Te", "N", "N", "Ta", "Ta", "N", "N", "Ta", "Ta", "N", "N", "Ta", "Ta", "Ta", "Ta", "N", "N", "N", "N", "Ta", "Ta", "Ta", "Ta", "Ta", "Ta", "N", "N", "N", "N", "Ta", "Ta", "Ta", "Ta", "N", "N", "N", "N"], "cartesian_positions_angstrom": [[-2.165, 8.643, -17.022], [2.155, 8.718, -17.162], [-2.174, 5.933, -16.895], [2.154, 5.702, -17.06], [-0.016, 2.658, -17.013], [0.005, 8.758, -17.011], [0.001, 5.625, -16.856], [-0.018, 11.711, -16.875], [-2.166, 4.174, -15.579], [2.162, 7.256, -15.612], [2.156, 4.109, -15.525], [-2.149, 7.244, -15.291], [0.108, 7.204, -15.263], [-0.074, 1.086, -15.302], [0.159, 10.387, -15.15], [-0.166, 4.266, -15.148], [-2.171, 8.71, -14.067], [0.09, 2.689, -14.077], [-0.099, 8.806, -14.071], [0.017, 5.743, -13.956], [-0.01, 11.862, -13.967], [0.146, 6.182, -11.953], [4.181, 6.183, -11.971], [2.164, 7.79, -11.896], [-2.161, 7.512, -11.565], [-0.01, 4.574, -9.792], [0.011, 10.691, -9.799], [2.161, 9.104, -9.698], [2.164, 3.139, -9.559], [0.012, 6.089, -7.62], [-0.011, 12.202, -7.623], [2.162, 7.63, -7.526], [-2.162, 7.616, -7.511], [0.0, 10.701, -5.405], [0.0, 4.586, -5.405], [2.162, 3.057, -5.405], [-2.162, 3.057, -5.405], [-2.162, 7.643, -3.243], [2.162, 7.643, -3.243], [-4.324, 6.115, -3.243], [0.0, 6.115, -3.243], [0.0, 10.701, -1.081], [0.0, 4.586, -1.081], [-2.162, 9.172, -1.081], [-2.162, 3.057, -1.081], [-2.162, 7.643, 1.081], [2.162, 7.643, 1.081], [-4.324, 6.115, 1.081], [0.0, 6.115, 1.081], [0.0, 10.701, 3.243], [0.0, 4.586, 3.243], [-2.162, 9.172, 3.243], [-2.162, 3.057, 3.243], [-2.162, 7.643, 5.405], [2.162, 7.643, 5.405], [-4.324, 6.115, 5.405], [0.0, 6.115, 5.405], [0.0, 10.671, 7.521], [0.0, 4.554, 7.522], [-2.16, 9.168, 7.572], [2.161, 9.167, 7.572], [0.001, 0.081, 9.54], [0.0, 6.194, 9.539], [2.161, 7.651, 9.793], [-2.16, 7.652, 9.792], [0.001, 10.716, 11.661], [0.0, 4.602, 11.672], [0.0, 7.779, 12.714], [0.0, 1.662, 12.723], [2.16, 7.868, 12.741], [-2.158, 7.867, 12.741], [-2.162, 6.27, 13.923], [2.163, 6.271, 13.926], [-0.0, 6.157, 14.062], [0.001, 0.031, 14.048], [-2.158, 3.148, 14.224], [2.16, 3.148, 14.223], [0.001, 3.317, 14.086], [0.001, 9.431, 14.085], [-2.17, 4.843, 15.529], [2.175, 4.841, 15.53], [0.002, 1.67, 15.596], [0.002, 7.829, 15.529], [0.002, 4.677, 15.867], [0.003, 10.847, 15.872], [2.17, 7.623, 15.713], [-2.166, 7.623, 15.71], [0.0, 9.11, 17.305], [0.001, 0.265, 17.364], [-0.0, 3.002, 17.344], [-0.0, 6.391, 17.245], [-2.153, 6.136, 17.426], [2.164, 3.206, 17.18], [2.154, 6.13, 17.421], [-2.161, 3.21, 17.185], [2.17, 4.526, 19.01], [2.16, 7.815, 18.926], [-2.166, 4.528, 19.014], [-2.156, 7.824, 18.934], [0.003, 1.758, 19.078], [0.0, 4.659, 18.772], [0.003, 7.651, 18.994], [0.001, 10.756, 18.773]]}}, {"contact_face": "(110)", "contact_strains_percent": [-1.7, -1.7], "area_angstrom2": 79.3, "formula": "N46Ta40Te42Zn42", "electron_barrier_eV": 0.69, "hole_barrier_eV": 1.27, "interface_energy_J_per_m2": 0.97, "k_mesh": [4, 4, 1], "largest_force_eV_per_angstrom": 0.087, "relaxation_settled": true, "thickest_mixed_layer_angstrom": 0.0, "contact_atoms": 86, "contact_atoms_over_3.6_angstrom_from_the_semiconductors": 64, "structure_from_the_learned_potential": {"lattice_angstrom": [[4.324, 6.115, 0.0], [-8.647, 6.115, 0.0], [3.128, 2.555, 42.805]], "species": ["Ta", "Ta", "Ta", "Ta", "N", "Ta", "N", "Ta", "N", "N", "N", "N", "N", "N", "N", "N", "N", "Ta", "N", "Ta", "Ta", "Ta", "Ta", "Ta", "Ta", "Ta", "N", "N", "N", "N", "N", "Te", "Zn", "Zn", "Zn", "Te", "Te", "Zn", "Te", "Te", "Te", "Zn", "Zn", "Te", "Zn", "Zn", "Zn", "Te", "Te", "Te", "Zn", "Te", "Te", "Zn", "Zn", "Te", "Te", "Te", "Zn", "Zn", "Zn", "Te", "Te", "Te", "Zn", "Zn", "Zn", "Te", "Te", "Te", "Zn", "Zn", "Zn", "Te", "Te", "Te", "Zn", "Zn", "Zn", "Te", "Te", "Te", "Zn", "Zn", "Zn", "Te", "Te", "Te", "Zn", "Zn", "Zn", "Zn", "Te", "Zn", "Te", "Zn", "Te", "Zn", "Te", "Te", "Zn", "Te", "Zn", "Zn", "Te", "Zn", "Te", "Zn", "Te", "Zn", "Te", "Te", "Zn", "Zn", "Te", "N", "N", "N", "N", "N", "Ta", "Ta", "Ta", "Ta", "Ta", "N", "Ta", "Ta", "N", "N", "N", "N", "N", "Ta", "N", "N", "N", "Ta", "N", "Ta", "N", "Ta", "N", "Ta", "Ta", "Ta", "N", "N", "N", "N", "N", "N", "Ta", "Ta", "Ta", "Ta", "Ta", "Ta", "N", "N", "N", "N", "N", "N", "Ta", "Ta", "Ta", "Ta", "Ta", "Ta"], "cartesian_positions_angstrom": [[-5.259, 9.708, -19.078], [-3.808, 5.622, -19.072], [1.943, 7.678, -19.056], [0.736, 2.672, -18.926], [-4.392, 7.717, -18.878], [-0.794, 6.685, -18.921], [-0.222, 4.601, -19.022], [-2.178, 10.808, -18.85], [-2.928, 3.648, -18.783], [2.747, 5.669, -18.825], [-7.488, 6.639, -18.953], [-1.675, 8.685, -18.96], [-0.834, 2.142, -17.528], [0.629, 7.16, -17.354], [-3.773, 10.25, -17.481], [-5.146, 5.138, -17.325], [2.036, 3.133, -17.322], [-1.498, 4.05, -17.249], [-2.288, 6.118, -17.495], [-2.914, 8.192, -17.193], [-5.931, 7.2, -17.334], [1.32, 5.241, -17.328], [-0.13, 0.28, -17.113], [-0.112, 9.038, -17.206], [-5.092, 9.691, -16.092], [-3.757, 5.76, -16.09], [2.838, 5.549, -16.028], [-3.002, 3.624, -15.999], [-7.312, 6.741, -15.94], [-1.554, 8.64, -15.904], [-4.479, 7.697, -15.842], [-0.082, 4.712, -14.668], [-2.276, 3.273, -14.17], [-6.953, 6.207, -14.138], [-1.931, 9.016, -14.019], [-4.475, 4.854, -13.54], [-4.226, 10.288, -13.489], [0.045, 6.026, -12.152], [2.144, 7.67, -12.147], [-6.57, 7.779, -11.975], [-2.049, 7.581, -11.84], [-0.001, 0.104, -11.653], [-4.394, 6.417, -11.449], [-0.014, 4.602, -9.883], [-2.164, 3.036, -9.844], [-2.11, 9.191, -9.703], [2.117, 3.111, -9.666], [-4.326, 10.678, -9.642], [-4.295, 4.6, -9.599], [2.154, 7.657, -7.645], [0.005, 6.089, -7.604], [-6.496, 7.642, -7.574], [-2.145, 7.645, -7.57], [4.308, 6.133, -7.514], [-4.31, 6.156, -7.479], [-4.324, 4.586, -5.405], [-4.324, 10.701, -5.405], [0.0, 4.586, -5.405], [-2.162, 9.172, -5.405], [-6.486, 9.172, -5.405], [-2.162, 3.057, -5.405], [-2.162, 7.643, -3.243], [-6.486, 7.643, -3.243], [-2.162, 1.529, -3.243], [-4.324, 6.115, -3.243], [-8.647, 6.115, -3.243], [0.0, 6.115, -3.243], [-4.324, 4.586, -1.081], [-4.324, 10.701, -1.081], [0.0, 4.586, -1.081], [-2.162, 9.172, -1.081], [-6.486, 9.172, -1.081], [-2.162, 3.057, -1.081], [-2.162, 7.643, 1.081], [-6.486, 7.643, 1.081], [-2.162, 1.529, 1.081], [-4.324, 6.115, 1.081], [-8.647, 6.115, 1.081], [0.0, 6.115, 1.081], [-4.324, 4.586, 3.243], [-4.324, 10.701, 3.243], [0.0, 4.586, 3.243], [-2.162, 9.172, 3.243], [-6.486, 9.172, 3.243], [-2.162, 3.057, 3.243], [-2.162, 7.643, 5.405], [-6.486, 7.643, 5.405], [-2.162, 1.529, 5.405], [-4.324, 6.115, 5.405], [-8.647, 6.115, 5.405], [0.0, 6.115, 5.405], [-6.464, 9.194, 7.502], [-0.008, 4.56, 7.529], [-2.177, 3.052, 7.541], [-4.313, 10.711, 7.587], [-2.16, 9.164, 7.585], [-4.323, 4.594, 7.638], [-0.038, 6.133, 9.608], [-6.453, 7.638, 9.635], [2.142, 7.611, 9.693], [-8.612, 6.127, 9.738], [-2.166, 7.649, 9.825], [-4.314, 6.074, 9.845], [2.183, 3.255, 11.571], [-0.117, 4.528, 11.711], [-2.267, 3.042, 11.819], [-4.204, 10.645, 11.907], [-2.09, 9.094, 12.055], [-4.333, 4.627, 12.163], [-0.1, 6.266, 13.571], [-6.631, 7.856, 13.65], [2.328, 7.278, 13.688], [-4.058, 11.991, 14.144], [-4.479, 6.382, 14.21], [-2.124, 7.666, 14.476], [2.153, 4.582, 15.97], [-3.654, 11.639, 16.004], [-0.816, 3.65, 16.065], [-5.088, 6.639, 16.114], [0.668, 8.532, 16.149], [-5.888, 8.747, 16.207], [1.449, 6.533, 16.244], [-6.569, 5.898, 17.208], [-2.255, 3.252, 17.242], [0.562, 4.042, 17.262], [-4.343, 9.143, 17.421], [-5.049, 11.186, 17.491], [-0.809, 8.26, 17.39], [-0.041, 6.135, 17.622], [-7.201, 8.113, 17.592], [-1.493, 10.152, 17.65], [-2.962, 5.114, 17.499], [2.83, 7.152, 17.485], [-3.653, 7.055, 17.54], [-0.693, 3.594, 19.073], [-7.804, 5.641, 19.071], [0.588, 8.627, 18.932], [-0.139, 1.464, 18.984], [-5.09, 6.607, 18.946], [-3.065, 9.615, 19.037], [2.051, 4.547, 19.018], [-1.554, 5.617, 19.054], [-2.092, 7.702, 19.182], [-4.283, 4.606, 19.189], [-5.714, 8.683, 19.181], [1.475, 6.642, 19.205], [1.342, 2.033, 20.59], [-2.784, 5.152, 20.86], [2.957, 7.18, 20.832], [-4.283, 9.206, 20.884], [-1.574, 10.16, 20.617], [-0.103, 6.101, 20.643], [-3.642, 7.133, 20.562], [0.86, 4.16, 20.734], [-6.307, 6.191, 20.674], [-0.569, 8.225, 20.72], [-2.23, 3.053, 20.523], [3.582, 5.105, 20.519], [-3.57, 11.75, 22.037], [0.896, 8.742, 22.312], [2.369, 4.686, 22.312], [-4.856, 6.712, 22.342], [-2.17, 7.66, 22.112], [-0.742, 3.572, 22.075], [-4.391, 4.575, 22.206], [0.116, 1.582, 22.371], [-2.781, 9.74, 22.406], [-1.312, 5.664, 22.433], [1.36, 6.614, 22.237], [-5.868, 8.654, 22.262]]}, "structure_relaxed_in_r2scan": {"lattice_angstrom": [[4.324, 6.115, 0.0], [-8.647, 6.115, 0.0], [3.113, 2.645, 42.906]], "species": ["Ta", "Ta", "Ta", "Ta", "N", "Ta", "N", "Ta", "N", "N", "N", "N", "N", "N", "N", "N", "N", "Ta", "N", "Ta", "Ta", "Ta", "Ta", "Ta", "Ta", "Ta", "N", "N", "N", "N", "N", "Te", "Zn", "Zn", "Zn", "Te", "Te", "Zn", "Te", "Te", "Te", "Zn", "Zn", "Te", "Zn", "Zn", "Zn", "Te", "Te", "Te", "Zn", "Te", "Te", "Zn", "Zn", "Te", "Te", "Te", "Zn", "Zn", "Zn", "Te", "Te", "Te", "Zn", "Zn", "Zn", "Te", "Te", "Te", "Zn", "Zn", "Zn", "Te", "Te", "Te", "Zn", "Zn", "Zn", "Te", "Te", "Te", "Zn", "Zn", "Zn", "Te", "Te", "Te", "Zn", "Zn", "Zn", "Zn", "Te", "Zn", "Te", "Zn", "Te", "Zn", "Te", "Te", "Zn", "Te", "Zn", "Zn", "Te", "Zn", "Te", "Zn", "Te", "Zn", "Te", "Te", "Zn", "Zn", "Te", "N", "N", "N", "N", "N", "Ta", "Ta", "Ta", "Ta", "Ta", "N", "Ta", "Ta", "N", "N", "N", "N", "N", "Ta", "N", "N", "N", "Ta", "N", "Ta", "N", "Ta", "N", "Ta", "Ta", "Ta", "N", "N", "N", "N", "N", "N", "Ta", "Ta", "Ta", "Ta", "Ta", "Ta", "N", "N", "N", "N", "N", "N", "Ta", "Ta", "Ta", "Ta", "Ta", "Ta"], "cartesian_positions_angstrom": [[-5.255, 9.677, -19.055], [-3.812, 5.616, -19.027], [1.99, 7.69, -19.069], [0.784, 2.64, -18.938], [-4.304, 7.729, -18.884], [-0.804, 6.592, -18.784], [-0.169, 4.551, -19.08], [-2.156, 10.839, -18.833], [-2.899, 3.659, -18.777], [2.801, 5.654, -18.815], [-7.493, 6.626, -18.943], [-1.563, 8.696, -18.937], [-0.818, 2.131, -17.535], [0.706, 7.19, -17.319], [-3.77, 10.196, -17.465], [-5.162, 5.089, -17.318], [2.056, 3.111, -17.363], [-1.38, 4.072, -17.264], [-2.302, 6.102, -17.458], [-2.881, 8.194, -17.216], [-5.897, 7.152, -17.352], [1.256, 5.27, -17.371], [-0.139, 0.278, -17.128], [-0.019, 9.008, -17.237], [-5.121, 9.676, -16.087], [-3.774, 5.75, -16.087], [2.876, 5.513, -16.037], [-2.986, 3.67, -15.997], [-7.296, 6.735, -15.974], [-1.515, 8.636, -15.946], [-4.457, 7.716, -15.828], [-0.0, 4.622, -14.604], [-2.258, 3.295, -14.201], [-6.979, 6.134, -14.202], [-1.911, 9.002, -14.073], [-4.495, 4.843, -13.527], [-4.222, 10.262, -13.469], [0.067, 5.982, -12.186], [2.148, 7.667, -12.146], [-6.566, 7.796, -11.946], [-2.03, 7.555, -11.855], [0.008, 0.099, -11.691], [-4.399, 6.428, -11.47], [-0.014, 4.602, -9.856], [-2.159, 3.023, -9.877], [-2.108, 9.188, -9.752], [2.113, 3.105, -9.679], [-4.323, 10.686, -9.644], [-4.29, 4.603, -9.605], [2.155, 7.661, -7.632], [-0.002, 6.095, -7.621], [-6.494, 7.645, -7.559], [-2.147, 7.658, -7.572], [4.308, 6.131, -7.53], [-4.308, 6.153, -7.497], [-4.324, 4.586, -5.405], [-4.324, 10.701, -5.405], [0.0, 4.586, -5.405], [-2.162, 9.172, -5.405], [-6.486, 9.172, -5.405], [-2.162, 3.057, -5.405], [-2.162, 7.643, -3.243], [-6.486, 7.643, -3.243], [-2.162, 1.529, -3.243], [-4.324, 6.115, -3.243], [-8.647, 6.115, -3.243], [0.0, 6.115, -3.243], [-4.324, 4.586, -1.081], [-4.324, 10.701, -1.081], [0.0, 4.586, -1.081], [-2.162, 9.172, -1.081], [-6.486, 9.172, -1.081], [-2.162, 3.057, -1.081], [-2.162, 7.643, 1.081], [-6.486, 7.643, 1.081], [-2.162, 1.529, 1.081], [-4.324, 6.115, 1.081], [-8.647, 6.115, 1.081], [0.0, 6.115, 1.081], [-4.324, 4.586, 3.243], [-4.324, 10.701, 3.243], [0.0, 4.586, 3.243], [-2.162, 9.172, 3.243], [-6.486, 9.172, 3.243], [-2.162, 3.057, 3.243], [-2.162, 7.643, 5.405], [-6.486, 7.643, 5.405], [-2.162, 1.529, 5.405], [-4.324, 6.115, 5.405], [-8.647, 6.115, 5.405], [0.0, 6.115, 5.405], [-6.455, 9.192, 7.523], [-0.008, 4.553, 7.505], [-2.188, 3.046, 7.563], [-4.315, 10.734, 7.596], [-2.168, 9.176, 7.593], [-4.325, 4.603, 7.631], [-0.049, 6.137, 9.587], [-6.446, 7.653, 9.653], [2.131, 7.62, 9.707], [-8.614, 6.142, 9.795], [-2.169, 7.66, 9.79], [-4.31, 6.071, 9.881], [2.216, 3.264, 11.617], [-0.12, 4.496, 11.648], [-2.316, 3.057, 11.871], [-4.183, 10.676, 11.947], [-2.079, 9.088, 12.048], [-4.352, 4.663, 12.174], [-0.169, 6.287, 13.44], [-6.622, 7.891, 13.7], [2.258, 7.241, 13.669], [-4.059, 12.058, 14.254], [-4.475, 6.448, 14.32], [-2.108, 7.678, 14.408], [2.137, 4.639, 16.02], [-3.669, 11.707, 16.118], [-0.837, 3.715, 16.172], [-5.09, 6.756, 16.219], [0.65, 8.558, 16.24], [-5.879, 8.827, 16.278], [1.452, 6.606, 16.299], [-6.558, 5.949, 17.31], [-2.295, 3.337, 17.326], [0.547, 4.087, 17.37], [-4.37, 9.204, 17.531], [-5.07, 11.269, 17.578], [-0.852, 8.329, 17.526], [-0.008, 6.195, 17.657], [-7.205, 8.21, 17.654], [-1.491, 10.232, 17.721], [-3.013, 5.141, 17.615], [2.826, 7.236, 17.549], [-3.611, 7.082, 17.738], [-0.82, 3.636, 19.112], [-7.811, 5.701, 19.129], [0.619, 8.699, 19.014], [-0.171, 1.516, 19.038], [-5.185, 6.688, 19.046], [-3.09, 9.675, 19.112], [1.946, 4.6, 19.081], [-1.5, 5.79, 18.997], [-2.092, 7.818, 19.337], [-4.338, 4.651, 19.308], [-5.737, 8.786, 19.242], [1.47, 6.703, 19.245], [1.324, 2.102, 20.619], [-2.724, 5.244, 20.818], [2.966, 7.237, 20.875], [-4.272, 9.297, 20.961], [-1.569, 10.234, 20.755], [-0.075, 6.161, 20.676], [-3.678, 7.219, 20.666], [0.78, 4.19, 20.87], [-6.305, 6.273, 20.788], [-0.555, 8.283, 20.82], [-2.286, 3.095, 20.679], [3.55, 5.158, 20.555], [-3.59, 11.798, 22.122], [0.866, 8.824, 22.487], [2.335, 4.749, 22.359], [-4.872, 6.769, 22.454], [-2.185, 7.732, 22.242], [-0.797, 3.612, 22.3], [-4.32, 4.673, 22.246], [0.192, 1.644, 22.422], [-2.766, 9.818, 22.533], [-1.26, 5.771, 22.474], [1.352, 6.722, 22.32], [-5.898, 8.703, 22.315]]}}], "notes_on_the_results": {"notes": ["at this strain the contact's ideal crystal is unstable, and distorts in the cell as it does in the bulk; the interface energy is rough, since a thin film needn't distort just as that bulk does, and each 0.03 eV an atom between them is worth about 0.3 J/m², or 32% of the interface energy", "the search could add or remove atoms at the chemical potentials given, as if from a reservoir, and the interface energy includes what that gained; had the two crystals been their only source, with pure elements left over, the same cells would give 1.42 J/m², or less if those elements reacted in turn", "the calculated gap is 0.2 to 0.4 eV narrower than the measured one"]}, "run_times": ["structure search with the learned potential PET-MAD, 3 runs (103 to 184 atoms): 573 to 611 s each on 16 vCPUs (AMD EPYC, Intel Xeon).", "r²SCAN relaxation in our DFT code, 2 runs (103 to 170 atoms): 348 to 1,086 s each on 16 vCPUs (AMD EPYC).", "r²SCAN single point in our DFT code (103 atoms): 378 s on 16 vCPUs (AMD EPYC).", "r²SCAN single point in our DFT code (170 atoms): 306 s on 60 vCPUs (Intel Xeon).", "relaxation of the strained bulk contact with the learned potential PET-MAD, 2 runs (2 atoms): 10 to 12 s each on 4 vCPUs (AMD EPYC).", "relaxations of a shaken bulk supercell with the learned potential PET-MAD, 2 runs (48 to 72 atoms): 48 to 63 s each on 16 vCPUs (AMD EPYC).", "r²SCAN relaxation of a bulk supercell of the contact in our DFT code, 2 runs (48 to 72 atoms): 89 to 129 s each on 16 vCPUs (AMD EPYC).", "r²SCAN single point of a bulk supercell of the contact in our DFT code, 4 runs (48 to 72 atoms): 18 to 444 s each on 16 vCPUs (AMD EPYC, Intel Xeon).", "r²SCAN single points of the bulk references in our DFT code (2 atoms): 4 s on 16 vCPUs (AMD EPYC)."]}